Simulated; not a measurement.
{"formula": "CdS", "space_group": "F-43m", "property": "a dopant's or impurity's charge states, levels and formation energy", "of": {"defect": "interstitial Na"}, "series": ["Guests between the atoms in CdS (F-43m)", "Na between the atoms in different crystals"], "results": {"r²SCAN": {"method": {"name": "r²SCAN supercell at one k-point, searched from several starting structures in PBEsol, corrected for its size, and set against HSE06's band edges, with the energies of the states that are stable or nearly so from a larger supercell of 128 atoms", "program": "VASP 6.6.1 for the supercells and the alignment of the band edges, and our DFT code for the host's permittivities, gap in HSE06 and competing phases, with our own scripts for the search, the relaxations and the size correction", "known_error": "As it's run here, against 10 measured levels of interstitials (all in Si or Ge), this method was 0.08 eV off on average, or 7% of the gap (18% at worst), where guessing mid-gap is 27% off. Any that it didn't find in the gap (2) count as at its edge. That passed our mark. The tests of the method as it's run here weren't blind: the calculation, and our rules for which values count, were refined after results on those cases had been seen, though nothing was fitted to them. Formation energies were checked only for 8 interstitial 3d metals in Si, and were 0.43 eV (16%) from measured ones on average, and mostly too low.", "formation_energies": "They are VASP's, all raised by 0.01 eV, which is our DFT code's difference from it on single points at a charge of +1, each with its own elements. That is because VASP's PAW files here are lighter."}, "values": {"host_band_gap_in_HSE06_eV": 2.11, "stable_charges": [1, 0], "transition_levels": [{"charges": "+1/0", "rests_on": "a hydrogen-like model with r²SCAN's band mass", "above_valence_band_eV": 2.08, "below_conduction_band_eV": 0.03, "kind": "shallow donor"}], "formation_energy_with_fermi_level_at_valence_band_top_eV": {"+1": -0.97, "0": 1.11}, "formation_energy_with_fermi_level_in_mid_gap_eV": 0.09, "growth_for_these_energies": {"favours_the_defect": "most", "chemical_potentials_from_elements_at_0_K_eV": {"Na": -1.21}, "in_equilibrium_with": ["elemental Cd", "solid Na₄Cd₃S₅ (structure by analogy)"]}}, "bader_charges": {"method": "Bader's partition of r²SCAN's density in our DFT code, on VASP's structures and spins, in units of e. They are usually much smaller than formal charges.", "by_the_cell's_charge": {"+1": {"guest": 0.82, "nearest_neighbours": [{"element": "Cd", "count": 6, "mean_charge": 0.92, "in_the_perfect_crystal": 0.94}, {"element": "S", "count": 4, "mean_charge": -1.01, "in_the_perfect_crystal": -0.94}]}}}, "second_code": {"method": "Our DFT code repeated the stable states in r²SCAN as single points on VASP's structures and spins, with its own PAW files and its own energies of the elements. It then searched each for a lower electronic state, with the spin free and the atoms held. The structures, the band edges, any change in a larger supercell and any hydrogen-like estimate are taken from the first calculation, so those aren't checked.", "formation_energy_from_the_elements_in_mid_gap": {"VASP_eV": -1.14, "dft_eV": -1.12, "difference_as_percent": 1.3}, "search_by_charge": {"+1": "It found no state more than 0.05 eV lower."}}}, "HSE06": {"method": {"name": "HSE06 supercell at one k-point, with the atoms relaxed from where r²SCAN left them after a search in PBEsol, and corrected for its size, with r²SCAN's changes of energy in a larger supercell of 128 atoms", "program": "Our DFT code, after the semilocal runs in VASP 6.6.1, with our own scripts for the search, the relaxations and the size correction", "known_error": "As it's run here, against 9 measured levels of interstitials (all in Si or Ge), this method was 0.13 eV off on average, or 12% of the gap (28% at worst), where guessing mid-gap is 26% off. Any that it didn't find in the gap (2) count as at its edge. That missed our pass mark, since it lacked over a fifth of the levels. It gave no value for 1 more. The tests of the method as it's run here weren't blind: the calculation, and our rules for which values count, were refined after results on those cases had been seen, though nothing was fitted to them."}, "values": {"host_band_gap_eV": 2.11, "stable_charges": [1, 0], "transition_levels": [{"charges": "+1/0", "rests_on": "a hydrogen-like model with r²SCAN's band mass", "above_valence_band_eV": 2.08, "below_conduction_band_eV": 0.03, "kind": "shallow donor"}]}}, "DD-RSH-CAM": {"method": {"name": "DD-RSH-CAM supercell at one k-point, with the atoms relaxed from where r²SCAN left them after a search in PBEsol, and corrected for its size, with r²SCAN's changes of energy in a larger supercell of 128 atoms", "program": "Our DFT code, after the semilocal runs in VASP 6.6.1, with our own scripts for the search, the relaxations and the size correction", "known_error": "As it's run here, against 9 measured levels of interstitials (all in Si or Ge), this method was 0.23 eV off on average, or 20% of the gap (54% at worst), and mostly too high, where guessing mid-gap is 26% off. Any that it didn't find in the gap (2) count as at its edge. That missed our pass mark, since it lacked over a fifth of the levels. It gave no value for 1 more. The tests of the method as it's run here weren't blind: the calculation, and our rules for which values count, were refined after results on those cases had been seen, though nothing was fitted to them."}, "values": {"host_band_gap_eV": 2.68, "stable_charges": [1, 0], "transition_levels": [{"charges": "+1/0", "rests_on": "a hydrogen-like model with r²SCAN's band mass", "above_valence_band_eV": 2.65, "below_conduction_band_eV": 0.03, "kind": "shallow donor"}]}}}, "agreement": "The functionals r²SCAN, HSE06 and DD-RSH-CAM agree that this defect can turn positive (a donor level), and that it is stable at a charge of +1 and 0. A level counts here however deep it is, and needn't dope the crystal. The one level that can be compared is (+1/0): r²SCAN, HSE06 and DD-RSH-CAM make it shallow by the same hydrogen-like model, and differ by under 1% of the gap. These results aren't independent: the hybrids start from r²SCAN's structures and spins, or from each other's, and try no other charge, and r²SCAN takes HSE06's band edges.", "formation_energy_from_the_elements_in_mid_gap": {"about": "The guest comes from its element at 0 K, and any atom that it replaces returns to its own, so no compound limits their chemical potentials. The Fermi level is in the middle of HSE06's gap, and each method has its own lowest charge there. The elements have r²SCAN's structures and magnetic orders in each method, but for weak moments and moves worth under 0.05 eV, and any change that r²SCAN found in a larger supercell is added in each. Unless it's noted otherwise, the r²SCAN and rev-vdW-DF2 values are VASP's, shifted by our DFT code's difference from it on single points in r²SCAN. The HSE06 value comes from the same code and supercells as its levels, with no dispersion forces. The rev-vdW-DF2 value comes from single points in VASP on r²SCAN's structures and spins, at each charge within 0.5 eV of the lowest in r²SCAN. HSE06's and rev-vdW-DF2's formation energies haven't been checked against measurements.", "r²SCAN": {"program": "VASP, shifted towards our DFT code", "charge": 1, "energy_eV": -1.12}, "HSE06": {"program": "our DFT code", "charge": 1, "energy_eV": -0.95, "by_charge_with_fermi_level_at_valence_band_top_eV": {"+1": -2.01}}, "rev-vdW-DF2": {"program": "VASP, shifted towards our DFT code", "charge": 1, "energy_eV": -0.95}, "agreement": {"on_the_sign": "they agree", "spread_eV": 0.17, "spread_as_percent_of_the_mean_size": 17}}, "explaining_quantities": {"about": "These are for the first supercell, and the charges that came out stable, except those whose energy is only an estimate. Each functional relaxes from the last one's structure, and stops once it's predicted to gain under 8 meV more (16 in r²SCAN, after its first step), so distances may be a few hundredths of an Å off its own minimum, or still the last one's. One k-point can split bonds that should be equal, by as much as 6% for a soft centre in a narrow gap, and so a splitting of that size doesn't show a real distortion. A guest's move off its site may be false too. Orbitals are Kohn–Sham ones at the supercell's one k-point, which misses the band edges, and count from that functional's own valence-band top with no correction for the cell's charge, so they aren't transition levels. The nearest atoms needn't all be bonded.", "host_band_edges_on_r²SCAN's_structure_with_the_mean_potentials_aligned": {"r²SCAN": {"valence_band_top_eV": 0.0, "conduction_band_bottom_eV": 1.53}, "HSE06": {"valence_band_top_eV": -0.39, "conduction_band_bottom_eV": 1.72}}, "host_static_permittivity_in_r²SCAN_principal_values": [9.1, 9.1, 9.1], "r²SCAN": {"moments_and_shares": "within VASP's atomic spheres", "by_charge": {"+1": {"no_atom_moved_in_this_functional": true, "nearest_atoms_Å": {"S": [2.57, 2.57, 2.57, 2.58], "Cd": [3.07, 3.07, 3.07, 3.07, 3.07, 3.07]}, "largest_move_of_a_host_atom_Å": 0.14, "the_cell's_moment_μB": 0, "highest_filled_orbital": {"eV": -0.12, "percent_on_the_guest": 0}, "lowest_empty_orbital": {"eV": 2.35, "percent_on_the_guest": 0}}}}, "HSE06": {"moments_and_shares": "Hirshfeld's and Voronoi's, in our DFT code", "by_charge": {"+1": {"no_atom_moved_in_this_functional": true, "nearest_atoms_Å": {"S": [2.57, 2.57, 2.57, 2.58], "Cd": [3.07, 3.07, 3.07, 3.07, 3.07, 3.07]}, "largest_move_of_a_host_atom_Å": 0.14, "the_cell's_moment_μB": 0, "highest_filled_orbital": {"eV": -0.15, "percent_on_the_guest": 0}, "lowest_empty_orbital": {"eV": 2.96, "percent_on_the_guest": 1}}}}, "DD-RSH-CAM": {"moments_and_shares": "Hirshfeld's and Voronoi's, in our DFT code", "by_charge": {"+1": {"nearest_atoms_Å": {"S": [2.55, 2.55, 2.56, 2.56], "Cd": [3.08, 3.08, 3.08, 3.08, 3.08, 3.08]}, "largest_move_of_a_host_atom_Å": 0.15, "the_cell's_moment_μB": 0, "highest_filled_orbital": {"eV": -0.17, "percent_on_the_guest": 0}, "lowest_empty_orbital": {"eV": 3.57, "percent_on_the_guest": 1}}}}}, "structure": {"host": {"relaxed_in": "r²SCAN", "relaxed_by": "our DFT code", "cell": {"a": 5.878}, "sites": [["Cd", "4a", 0, 0, 0], ["S", "4c", 0.25, 0.25, 0.25]], "starting_structure": "a measured one from the Crystallography Open Database"}, "defect_in_r²SCAN": {"supercell_vectors_Å": [[-8.816, 0.0, 8.816], [0.0, 8.816, 8.816], [-8.816, 8.816, 0.0]], "the_16_nearest_atoms_from_the_guest_by_charge_Å": {"+1": [["S", 1.49, 1.47, -1.48], ["S", -1.49, 1.48, 1.48], ["S", -1.48, -1.5, -1.48], ["S", 1.49, -1.5, 1.49], ["Cd", -0.01, 0.01, 3.07], ["Cd", 0.01, -0.01, -3.07], ["Cd", 0.01, -3.07, 0.0], ["Cd", 3.07, -0.01, 0.0], ["Cd", -3.07, 0.0, 0.0], ["Cd", 0.0, 3.07, -0.01], ["S", 1.49, 4.41, 1.49], ["S", -1.49, 4.41, -1.5], ["S", -1.48, 1.47, -4.43], ["S", 1.49, 1.48, 4.43], ["S", -4.42, -1.5, 1.48], ["S", -4.43, 1.48, -1.49]]}}}, "notes": {"on all the methods": ["Charges from +1 to −1 were calculated, in a supercell of 54 atoms whose images lie 12.5 Å apart. There, at one mean-value k-point, away from Γ, VASP relaxed 20 defect structures with PBEsol, and then, with r²SCAN, the best at each charge that the defect held. A relaxation stops, often at its first step in the second functional, once it is predicted to gain under 4 meV more in the first or 8 meV in the second (16 after its first step), and that gain is counted. One that runs out of steps may have up to 50 meV left. The size correction (after Kumagai and Oba) uses a static permittivity of 9.1. Of the structures in PBEsol, 12 began from random places, at a charge of +1. Where PBEsol left other forms near the best there, the lowest few were relaxed in r²SCAN too. That stage found no clearly lower state that is counted.", "Only its likeliest places and some random ones were calculated, so a lower one may have been missed.", "A guest that takes a host atom's site, and leaves that atom between the others, can count as this defect too, but the search often misses such forms. The values aren't compared with those of the two as separate defects, which may cost less.", "Only the nearest neighbours are listed, so longer bonds may be left out.", "Every value leaves out spin–orbit coupling, which in r²SCAN narrows the host's gap by 0.02 eV (1%).", "The host was relaxed with its symmetry kept. On a coarser k-mesh that both codes took, VASP's gap with the supercell's PAW files differs from our DFT code's in HSE06 by −0.006 eV (−0.3%), and in DD-RSH-CAM by +0.008 eV (+0.3%).", "DD-RSH-CAM's share of exact exchange comes from the electronic permittivity in r²SCAN, and wasn't made self-consistent. Fitted to the screening in the random-phase approximation on r²SCAN's bands, its inverse range is 1.23 Å⁻¹.", "The search can still miss a lower structure. In 91 settled defects of a random sample, twelve further random starting structures at each charge that they held lowered the least energy at some Fermi level by over 0.1 eV in 11, in r²SCAN's first supercell. The median of those falls was 0.4 eV (17% of the gap), and the largest 1.9 eV. Counting unstable charges too, 27 of 424 states fell by over 0.1 eV. This record's values include no such further random structures.", "To scale any error here, 0.1 eV is 4.7% of this crystal's gap in HSE06. The tests and other runs of ours that the methods' notes cite mostly used earlier builds of the programs."], "on r²SCAN": ["Aligned by the mean electrostatic potential, HSE06's valence-band top lies 0.39 eV below r²SCAN's, and its conduction-band bottom 0.19 eV above r²SCAN's, whose gap is 1.53 eV with the supercell's settings. Unless it is said below, a deep level stays put while those edges move, so its depth changes by that edge's shift.", "With r²SCAN, VASP also relaxed the states that are stable or nearly so in a larger supercell, of 128 atoms whose images lie 16.6 Å apart, and corrected them likewise. That changed their energies by −0.02 eV at +1. The results include those changes, while the structures are the first cell's. Any other charge takes the change of the nearest one that was repeated. Counting from the valence-band top, the first cell alone gave (+1/0) shallow, about 0.027 eV from the conduction-band bottom by a hydrogen-like model.", "The level (+1/0) is shallow: no deeper state of its electron was found by a search that began in PBEsol, and a hydrogen-like model with a calculated band mass of 0.17 free-electron masses binds it by roughly 0.027 eV.", "At a charge of +1, it has 4 S at 2.57 Å and 6 Cd at 3.07 Å.", "From its element at 0 K, whatever else that would form, it costs 1.21 eV less.", "With the Fermi level less than 0.97 eV above the valence-band top its energy is below zero, so it would form until it had pushed the Fermi level back.", "The chemical potentials rest on energies at 0 K in r²SCAN, by our DFT code, of the elements, the host and any competing phases, each relaxed within its symmetry and searched for lower magnetic states in small cells. Those phases were picked from lists of known and predicted crystals by earlier calculations and learned potentials' estimates, so one may have been missed. Unmeasured cells that seem to be only the host with a little of the guest weren't counted.", "The potentials depend on a compound of which our lists have no measured structure. If it isn't really so stable, the defect would usually cost less."], "on HSE06": ["Our DFT code then relaxed the perfect cell and two of the defect's structures in HSE06, on the same lattice. The perfect cell's atoms hardly moved. The valence-band top is the perfect cell's highest level, moved by HSE06's step from its k-point to the true top, and the gap of 2.1 eV is HSE06's by our DFT code.", "At each structure's end our DFT code searched for a lower electronic state, with the net spin free. The atoms were held in that search, so it can miss a state that is lower only once they have moved. For the states that count it found none more than 0.03 eV lower.", "With r²SCAN, VASP also relaxed the states that are stable or nearly so in a larger supercell, of 128 atoms whose images lie 16.6 Å apart, and corrected them likewise. That changed their energies by −0.02 eV at +1. HSE06 wasn't run in that cell, and its energies at those charges are given the same changes. Any other charge takes the change of the nearest one that was repeated.", "As the Fermi level rises through the gap, the defect's charge goes from +1 to 0. (+1/0) is shallow: no deeper state of its electron was found, and a hydrogen-like model with a calculated band mass of 0.17 free-electron masses binds it by roughly 0.027 eV. No negative state was found to be stable in the gap.", "Counting from the valence-band top, the study from r²SCAN's energies, in the same gap, has (+1/0) shallow, about 0.027 eV from the conduction-band bottom by a hydrogen-like model.", "At a charge of +1, it has 4 S at 2.57 Å and 6 Cd at 3.07 Å.", "In HSE06 some of the charge is in a band at a charge of 0, so that state is left out.", "The defect's own relaxation in HSE06 gained 0.00 eV at +1.", "These further numbers aren't settled. A state at a charge of 0 isn't counted, since some of the charge is in a band. If it is counted, then by HSE06's own states, at +1 and 0, (+1/0) lies 0.61 eV inside the conduction band. The energy of so spread an electron depends on the cell. At its one k-point, the perfect crystal's lowest empty level lies 0.92 eV above the conduction-band bottom, and the electron gains up to 0.10 eV by exchange with itself.", "A shallow level's depth isn't the hybrid's own, since the model takes the mass and permittivity that the study in r²SCAN used."], "on DD-RSH-CAM": ["Our DFT code then relaxed the perfect cell and two of the defect's structures in DD-RSH-CAM, on the same lattice. The perfect cell's atoms hardly moved. The valence-band top is the perfect cell's highest level, moved by DD-RSH-CAM's step from its k-point to the true top, and the gap of 2.7 eV is DD-RSH-CAM's by our DFT code. DD-RSH-CAM's share of exact exchange falls from 100% at short range to 18% at long range, which is the inverse of the crystal's electronic permittivity, and is half way between at 0.4 Å.", "At each structure's end our DFT code searched for a lower electronic state, with the net spin free. The atoms were held in that search, so it can miss a state that is lower only once they have moved. For the states that count it found none more than 0.03 eV lower.", "With r²SCAN, VASP also relaxed the states that are stable or nearly so in a larger supercell, of 128 atoms whose images lie 16.6 Å apart, and corrected them likewise. That changed their energies by −0.02 eV at +1. DD-RSH-CAM wasn't run in that cell, and its energies at those charges are given the same changes. Any other charge takes the change of the nearest one that was repeated.", "As the Fermi level rises through the gap, the defect's charge goes from +1 to 0. (+1/0) is shallow: no deeper state of its electron was found, and a hydrogen-like model with a calculated band mass of 0.17 free-electron masses binds it by roughly 0.027 eV. No negative state was found to be stable in the gap.", "Counting from the valence-band top, the study from r²SCAN's energies, in HSE06's gap of 2.1 eV, has (+1/0) shallow, about 0.027 eV from the conduction-band bottom by a hydrogen-like model.", "At a charge of +1, it has 4 S at 2.55 Å and 6 Cd at 3.08 Å.", "In DD-RSH-CAM some of the charge is in a band at a charge of 0, so that state is left out.", "The defect's own relaxation in DD-RSH-CAM gained 0.01 eV at +1.", "These further numbers aren't settled. A state at a charge of 0 isn't counted, since some of the charge is in a band. If it is counted, then by DD-RSH-CAM's own states, at +1 and 0, (+1/0) lies 0.44 eV inside the conduction band. The energy of so spread an electron depends on the cell. At its one k-point, the perfect crystal's lowest empty level lies 0.96 eV above the conduction-band bottom, and the electron gains up to 0.29 eV by exchange with itself.", "A shallow level's depth isn't the hybrid's own, since the model takes the mass and permittivity that the study in r²SCAN used."]}, "run_times": ["HSE06 single point, with a search for lower states, in our DFT code (54 atoms): 239 s on 8 vCPUs (Intel Xeon).", "HSE06 relaxation, with a search for lower states, in our DFT code, 3 runs (54 to 55 atoms): 149 to 1,034 s each on 8 vCPUs (Intel Xeon).", "HSE06 band edges of the host in our DFT code (2 atoms): 5 s on 16 vCPUs (AMD EPYC).", "DD-RSH-CAM single point, with a search for lower states, in our DFT code (54 atoms): 272 s on 8 vCPUs (Intel Xeon).", "DD-RSH-CAM relaxation, with a search for lower states, in our DFT code, 3 runs (54 to 55 atoms): 147 to 427 s each on 8 vCPUs (Intel Xeon).", "DD-RSH-CAM band edges of the host in our DFT code (2 atoms): 7 s on 16 vCPUs (AMD EPYC).", "HSE06 single point of a reference in our DFT code (1 atoms): 14 s on 8 vCPUs (AMD EPYC).", "r²SCAN single point, with a search for lower states, in our DFT code, 2 runs (54 to 55 atoms): 170 to 187 s each on 8 vCPUs (Intel Xeon).", "r²SCAN single point of a reference in our DFT code (1 atoms): 5 s on 8 vCPUs (Intel Xeon)."]}